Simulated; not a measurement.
{"step": "Al(N(CH3)2)2(acac)* → Al(N(CH3)2)(acac)* + N(CH3)2*", "abbreviations": {"acac": "acetylacetonate, C5H7O2"}, "face": "IrAl(110)", "about": "Part of a network of reactions for the thermal atomic layer deposition of IrAl on itself. The slab was cut from the crystal at rev-vdW-DF2's lattice (a = 3.006 Å), and is 6.5 Å thick, with its lowest 50% of atoms held and Al and Ir outermost. In rev-vdW-DF2 it had the lowest surface energy, by only 1 to 3%, of 8 endings of 5 low-index faces that aren't polar, each in its smallest cell, at chemical potentials midway between those of the film's equilibria with its two neighbouring solids. In rev-vdW-DF2's tests of this slab with Cl, CO and an adatom, a finer k-mesh than the energies' moved an energy of adsorption by up to 0.04 eV (2.2%), a wider cell (where the site was the same) by 0.02 eV (1.0%), and more held layers by 0.08 eV (4.1%), where the percentages are of those energies' mean size.", "method": "Plane-wave PAW DFT in our DFT code. rev-vdW-DF2 made the structures and vibrations, from starts that learned potentials proposed, and r²SCAN+rVV10, optB88-vdW and RPBE are single points on those structures. optB88-vdW is close kin to rev-vdW-DF2, so their agreement shows little, and RPBE has no dispersion, so it binds large fragments too weakly. A star marks what is adsorbed. Each fragment is alone in its cell on a clean face, where a film that grows is crowded and rough. Energies are electronic, with no zero-point energy unless they say so. The slab is Al56Ir56, with its lowest 56 atoms held, in a cell of 1.79 nm² by 25 Å, with a dipole correction. Its k-mesh is 2×2 shifted for structures and 2×2 shifted for energies, which are extrapolated from a Gaussian smearing of 0.2 eV. Each energy had a search for lower electronic states. rev-vdW-DF2's also tested for a magnet, and the other methods have spin only where it found one. Wavenumbers are with the slab held still, so by the reduced mass the stretch of a bond to one of its atoms is too low, by up to about half where that atom is much the lighter. Reactants and products are each at their lowest found, and apart, from runs that aren't among those timed here. Free molecules and solids were relaxed in rev-vdW-DF2 too, in cells and meshes of their own, and each method has one cutoff for them and the slab. Atoms count as bonded within 1.22 times the sum of their covalent radii plus 0.1 Å, and hollows of different stacking aren't told apart.", "search": "The learned potential PET-MAD began 18 scans and 40 guesses with the bonds half made, and refined the lowest, which it also tried at 24 other places. Another learned potential climbed from 32 copies of the lowest tops. DFT tried 2 of the lowest paths, and a lower one may exist. Moves between sites and conformers are taken to be faster than the step. One calculator jumped between all these structures, which is the likely cause of any warning on its trajectory's energy.", "known_errors": ["Against 15 barriers of small molecules on Ru, Rh, Ir and NiAl, derived from measurements (three are those of functionals that match molecular beams, one of them RPBE), the mean absolute error was 0.41 eV (46% of the mean size) in rev-vdW-DF2, 0.50 (55%) in r²SCAN+rVV10, 0.35 (39%) in optB88-vdW and 0.16 (18%) in RPBE. On average rev-vdW-DF2 put the 7 from the gas 0.56 eV (77%) too low, the 5 splittings on the surface 0.29 eV (31%) too low and the 3 recombinations 0.28 eV (22%) too high. In rev-vdW-DF2, 29 differences between them of over 0.2 eV (0.87 on average) were 58% off, and 86% had the right sign. So rev-vdW-DF2 missed our pass mark (0.2 eV and 25%, with differences under 50% off and 85% right in sign). RPBE met it. Trends between faces are barely tested. No measured case had a halogen, a precursor or a large ligand, or was on Mo or a silicide.", "In all 26 whole reactions that were checked against tabulated enthalpies (of metal halides, carbonyls and RuO₄), all four methods put the way from the gaseous precursor to the film too far uphill, by a mean 1.6 to 1.9 eV a molecule (47% to 57% of the mean size). Their spread doesn't show this error, and how it's shared among the steps is unknown.", "A random 162 steps were searched again on PET-MAD alone, about three times as hard and from another seed. In rev-vdW-DF2 its top was over 0.1 eV lower (about 14% of a typical barrier) in 24, and that much higher in 11. Only 10 of the lower ones were converged saddles that lead to the products, and those were at most 0.5 eV lower.", "As a test of the program alone, VASP made r²SCAN+rVV10 single points on the same structures for 1099 steps of smaller fragments without spin. Its barriers differed from our DFT code's by a mean 0.004 eV (0.6% of their mean size), and by at most 0.03."], "outcome": "The top is a saddle that was converged on DFT's forces, with a negative curvature along its mode. DFT relaxations from its two sides gave the structures before and after it. Those could stop at 0.05 eV/Å, so either may be a shelf and no true minimum.", "top_above_the_reactants_eV": {"rev-vdW-DF2": 0.73, "r²SCAN+rVV10": 0.84, "optB88-vdW": 0.77, "RPBE": 0.69, "range": "0.15 eV, 20% of their mean size (0.11 eV without RPBE)"}, "top_above_the_free_molecule_eV": {"rev-vdW-DF2": -1.92, "r²SCAN+rVV10": -2.28, "optB88-vdW": -1.87, "RPBE": 0.94, "range": "3.22 eV, 184% of their mean size (0.41 eV without RPBE)", "signs": "differ, but only by RPBE's"}, "reaction_energy_eV": {"rev-vdW-DF2": -0.34, "r²SCAN+rVV10": -0.23, "optB88-vdW": -0.44, "RPBE": -1.12, "range": "0.89 eV, 167% of their mean size (0.21 eV without RPBE)", "signs": "agree"}, "rates": {"about": "By transition-state theory, at kT/h over the highest in free energy of the top and the two sides, with no tunnelling, diffusion or count of equivalent paths. Where two fragments meet, a constant is per site, and is to be multiplied by both coverages. The adsorbate's atoms vibrate harmonically on a rigid slab, with imaginary modes and those under 50 cm⁻¹ raised to that, which understates the entropy of what is loosely bound.", "°C": [200, 300, 400], "forward": {"rev-vdW-DF2_zero_point_change_to_the_top_eV": -0.07, "rev-vdW-DF2_prefactor_over_the_top_at_300_°C_per_s": "1.9e+13", "log10_rate_constant_per_s": {"rev-vdW-DF2": [6.2, 7.5, 8.4], "r²SCAN+rVV10": [5.0, 6.5, 7.6], "optB88-vdW": [5.8, 7.2, 8.1], "RPBE": [6.6, 7.8, 8.7], "range": [1.6, 1.3, 1.1], "range_without_RPBE": [1.2, 1.0, 0.8]}}, "backward": {"rev-vdW-DF2_zero_point_change_to_the_top_eV": -0.06, "rev-vdW-DF2_prefactor_over_the_top_at_300_°C_per_s": "1.4e+11", "log10_rate_constant_per_s": {"rev-vdW-DF2": [0.4, 2.2, 3.6], "r²SCAN+rVV10": [0.3, 2.2, 3.5], "optB88-vdW": [-1.1, 1.0, 2.5], "RPBE": [-7.5, -4.3, -2.0], "range": [7.9, 6.5, 5.6], "range_without_RPBE": [1.5, 1.2, 1.1]}}, "from_the_gas": {"about": "Of an ideal gas that is trapped at every collision, and then either leaves or takes this step, on 15 sites a nm².", "collisions_per_site_and_s_at_10_Pa": [5500.0, 5000.0, 4600.0], "log10_chance_per_collision": {"rev-vdW-DF2": [0.0, 0.0, 0.0], "r²SCAN+rVV10": [0.0, 0.0, 0.0], "optB88-vdW": [0.0, 0.0, 0.0], "RPBE": [-19.6, -17.8, -16.5], "range": [19.6, 17.8, 16.5], "range_without_RPBE": [0.0, 0.0, 0.0]}}}, "in_rev-vdW-DF2": {"apart": {"Al(N(CH3)2)2(acac)*": "Al to 1 Al; C to 1 Ir (×3); O to 1 Al (×2); N to 1 Ir", "Al(N(CH3)2)(acac)*": "Al to 1 Al and 1 Ir; N to 1 Al", "N(CH3)2*": "N to 1 Al and 1 Ir"}, "along_the_path": {"before": {"eV_against_the_top_on_the_structures_mesh": -0.21, "parting_Al1–N29_Å": 2.01, "bonded": "Al to 1 Al and 1 Ir; C to 1 Al and 1 Ir; O to 1 Al (×2); C to 1 Ir (×2); N to 1 Ir"}, "top": {"eV_against_the_top_on_the_structures_mesh": 0.0, "parting_Al1–N29_Å": 2.56, "bonded": "Al to 2 Al and 1 Ir; C to 1 Al and 1 Ir; O to 1 Al (×2); C to 1 Ir (×2); N to 1 Ir"}, "after": {"eV_against_the_top_on_the_structures_mesh": -0.24, "parting_Al1–N29_Å": 3.73, "bonded": "Al to 2 Al and 1 Ir; C to 1 Ir (×3); O to 1 Al (×2); N to 1 Ir"}}, "at_the_top": {"bonds_to_the_slab_Å": {"Al1–Ir(s)": [2.51], "Al1–Al(s)": [2.83, 2.9], "C6–Ir(s)": [2.26], "C6–Al(s)": [2.51], "O7–Al(s)": [1.81], "C8–Ir(s)": [2.22], "C10–Ir(s)": [2.21], "O15–Al(s)": [1.94], "N29–Ir(s)": [2.17]}, "own_bonds_Å": {"C2–C6": 1.52, "Al1–O7": 2.06, "C6–O7": 1.44, "C6–C8": 1.49, "C8–C10": 1.43, "C10–C11": 1.51, "Al1–O15": 1.84, "C10–O15": 1.42, "Al1–N20": 1.81, "C16–N20": 1.45, "N20–C21": 1.44, "C25–N29": 1.47, "N29–C30": 1.47}, "bader_charge_e": -0.79, "bader_charges_e": {"Al1": 2.33, "C2": 0.04, "C6": 0.35, "O7": -1.37, "C8": -0.08, "C10": 0.39, "C11": 0.04, "O15": -1.41, "C16": 0.35, "N20": -1.36, "C21": 0.37, "C25": 0.32, "N29": -1.0, "C30": 0.31}, "work_function_eV": {"clean": 5.18, "with_it": 4.51}, "d_band_centre_of_the_bonded_atoms_when_clean_eV": -1.7, "largest_move_of_a_slab_atom_Å": 0.33, "wavenumbers_cm-1": "101i 48 53 85 90 121 130 144 157 170 187 189 198 215 224 241 256 258 273 281 288 293 307 318 337 341 364 380 385 395 416 476 505 528 556 591 624 681 780 800 892 919 938 968 996 1000 1007 1015 1037 1053 1054 1070 1096 1110 1117 1120 1163 1165 1167 1240 1243 1346 1350 1370 1387 1392 1393 1407 1412 1413 1414 1416 1421 1422 1424 1426 1435 1440 1444 1464 2833 2835 2843 2856 2864 2871 2897 2901 2902 2914 2939 2953 2965 2974 2993 2999 3007 3022 3028", "structure_Å": "Al1 0.00 0.00 2.08; C2 -3.97 0.41 3.03; H3 -4.82 1.08 3.19; H4 -4.37 -0.61 2.87; H5 -3.35 0.39 3.95; C6 -3.12 0.85 1.86; O7 -2.02 -0.06 1.68; C8 -2.59 2.23 1.98; H9 -3.28 2.93 2.47; C10 -1.23 2.69 1.98; C11 -0.88 3.89 2.82; H12 0.01 4.41 2.41; H13 -1.71 4.61 2.87; H14 -0.64 3.55 3.84; O15 -0.10 1.83 1.90; C16 -0.70 -2.03 3.92; H17 -1.13 -2.39 2.98; H18 0.03 -2.79 4.28; H19 -1.52 -1.97 4.67; N20 -0.07 -0.73 3.74; C21 0.48 -0.20 4.96; H22 1.29 -0.84 5.38; H23 -0.29 -0.12 5.74; H24 0.90 0.80 4.80; C25 3.16 -0.37 2.74; H26 2.93 -0.38 3.82; H27 4.26 -0.31 2.63; H28 2.83 -1.35 2.34; N29 2.46 0.73 2.08; C30 2.79 1.95 2.83; H31 2.19 2.81 2.47; H32 3.86 2.21 2.75; H33 2.56 1.81 3.90; Al(s) -1.89 -0.07 -0.13; Al(s) 0.47 1.91 0.04; Ir(s) 0.53 -0.83 -0.23; Ir(s) -4.29 1.04 -0.06; Ir(s) -2.04 2.96 -0.05; Ir(s) 2.89 0.93 -0.04"}}, "notes": ["Whatever has over nine atoms other than H is in a wider cell than the rest. Each energy is taken against its own cell's clean slab.", "In RPBE the reactant lies above the free molecule at this structure, so that method's rates here mean little.", "No barrier was sought between the gas and its adsorbed state."], "run_times": ["a search for a fragment's poses with the learned potential PET-MAD (145 atoms): 1,099 s on 16 vCPUs (AMD EPYC).", "a search for a step's saddles with the learned potential PET-MAD (145 atoms): 1,257 s on 16 vCPUs (AMD EPYC).", "rev-vdW-DF2 search for a saddle and its ends in our DFT code, with the learned potential PET-MAD choosing the steps (145 atoms): 831 s on 16 vCPUs (AMD EPYC).", "rev-vdW-DF2 relaxation of a slab in our DFT code (112 atoms): 81 s on 16 vCPUs (AMD EPYC).", "rev-vdW-DF2 single point on a slab in our DFT code, with a search for lower electronic states, 3 runs (112 to 145 atoms): 57 to 543 s each on 16 vCPUs (AMD EPYC).", "r²SCAN+rVV10 single point on a slab in our DFT code, with a search for lower electronic states, 2 runs (112 to 145 atoms): 245 to 318 s each on 16 vCPUs (AMD EPYC, Intel Xeon).", "optB88-vdW single point on a slab in our DFT code, with a search for lower electronic states, 2 runs (112 to 145 atoms): 75 to 76 s each on 16 vCPUs (AMD EPYC).", "RPBE single point on a slab in our DFT code, with a search for lower electronic states, 2 runs (112 to 145 atoms): 50 to 67 s each on 16 vCPUs (AMD EPYC).", "searches for saddles and their ends with a learned potential, and not DFT (145 atoms): 12 s on one shared H100.", "rev-vdW-DF2 force constants of an adsorbate by finite differences in our DFT code, 6 runs (145 atoms): 834 to 1,502 s each on 16 vCPUs (AMD EPYC)."]}